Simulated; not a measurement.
{"series": "Responses to fields and strains: GaN with 4 X on cation sites and 4 Si on cation sites, in a cell of 48 formula units, as a film at +2% strain", "what_changes": "the element X", "about": "These values are gathered from the members' own records, and the series may have further members that aren't given here. A pair of members is compared in the methods that have both. The methods disagree on it if two put it in opposite orders, each by more than any stated margin, and it's otherwise too close to tell if one is within that margin. Signs are counted likewise. A percentage is null where the mean size is within the margin. Agreement between methods doesn't show that they're right.", "quantities": [{"quantity": "the wurtzite phase's static permittivity along c", "methods_and_checks": ["DFT, for one domain at 0 K, from structures that the learned potential PET-MAD proposed. Each functional has its own relaxations. Against measurements, the static permittivity of stress-free cells in r²SCAN+rVV10 had errors of +0 to +1% (2 values) in GaN."], "members": [{"member": "Mg", "r²SCAN+rVV10": 10.84, "r²SCAN": 10.92, "PBEsol": 11.57, "LDA": 11.09}, {"member": "Ca", "r²SCAN+rVV10": 11.22, "r²SCAN": 11.3, "PBEsol": 11.97, "LDA": 11.5}, {"member": "Zn", "r²SCAN+rVV10": 11.13, "r²SCAN": 11.21, "PBEsol": 11.88, "LDA": 11.37}], "agreement": {"margin": 0.05, "all methods": {"on_each_member's_sign": {"agree": 3, "disagree": 0}, "on_each_pair's_order": {"agree": 3, "disagree": 0}}, "r²SCAN against r²SCAN+rVV10": {"on_each_member's_sign": {"agree": 3, "disagree": 0}, "on_each_pair's_order": {"agree": 3, "disagree": 0}, "mean_difference": 0.08, "mean_absolute_difference_as_percent_of_the_mean_size": 0.7, "mean_absolute_difference_in_changes_between_members_as_percent_of_their_mean_size": 0.0}, "PBEsol against r²SCAN+rVV10": {"on_each_member's_sign": {"agree": 3, "disagree": 0}, "on_each_pair's_order": {"agree": 3, "disagree": 0}, "mean_difference": 0.743, "mean_absolute_difference_as_percent_of_the_mean_size": 6.7, "mean_absolute_difference_in_changes_between_members_as_percent_of_their_mean_size": 5.3}, "LDA against r²SCAN+rVV10": {"on_each_member's_sign": {"agree": 3, "disagree": 0}, "on_each_pair's_order": {"agree": 3, "disagree": 0}, "mean_difference": 0.257, "mean_absolute_difference_as_percent_of_the_mean_size": 2.3, "mean_absolute_difference_in_changes_between_members_as_percent_of_their_mean_size": 10.5}}}, {"quantity": "the wurtzite phase's e33, in C/m²", "methods_and_checks": ["DFT, for one domain at 0 K, from structures that the learned potential PET-MAD proposed. Each functional has its own relaxations. This quantity wasn't checked against measurements in GaN."], "members": [{"member": "Mg", "r²SCAN+rVV10": 1.08, "r²SCAN": 1.01, "PBEsol": 1.06, "LDA": 1.12}, {"member": "Ca", "r²SCAN+rVV10": 1.12, "r²SCAN": 1.06, "PBEsol": 1.11, "LDA": 1.17}, {"member": "Zn", "r²SCAN+rVV10": 1.0, "r²SCAN": 0.93, "PBEsol": 0.97, "LDA": 1.03}], "agreement": {"margin": 0.015, "all methods": {"on_each_member's_sign": {"agree": 3, "disagree": 0}, "on_each_pair's_order": {"agree": 3, "disagree": 0}}, "r²SCAN against r²SCAN+rVV10": {"on_each_member's_sign": {"agree": 3, "disagree": 0}, "on_each_pair's_order": {"agree": 3, "disagree": 0}, "mean_difference": -0.0667, "mean_absolute_difference_as_percent_of_the_mean_size": 6.3, "mean_absolute_difference_in_changes_between_members_as_percent_of_their_mean_size": 8.3}, "PBEsol against r²SCAN+rVV10": {"on_each_member's_sign": {"agree": 3, "disagree": 0}, "on_each_pair's_order": {"agree": 3, "disagree": 0}, "mean_difference": -0.02, "mean_absolute_difference_as_percent_of_the_mean_size": 1.9, "mean_absolute_difference_in_changes_between_members_as_percent_of_their_mean_size": 16.7}, "LDA against r²SCAN+rVV10": {"on_each_member's_sign": {"agree": 3, "disagree": 0}, "on_each_pair's_order": {"agree": 3, "disagree": 0}, "mean_difference": 0.04, "mean_absolute_difference_as_percent_of_the_mean_size": 3.7, "mean_absolute_difference_in_changes_between_members_as_percent_of_their_mean_size": 16.7}}}, {"quantity": "the wurtzite phase's d33 with its plane clamped, in pm/V", "methods_and_checks": ["DFT, for one domain at 0 K, from structures that the learned potential PET-MAD proposed. Each functional has its own relaxations. This quantity wasn't checked against measurements in GaN."], "members": [{"member": "Mg", "r²SCAN+rVV10": 3.18, "r²SCAN": 3.01, "PBEsol": 3.31, "LDA": 3.28}, {"member": "Ca", "r²SCAN+rVV10": 3.66, "r²SCAN": 3.48, "PBEsol": 3.83, "LDA": 3.81}, {"member": "Zn", "r²SCAN+rVV10": 2.81, "r²SCAN": 2.64, "PBEsol": 2.89, "LDA": 2.87}], "agreement": {"margin": 0.05, "all methods": {"on_each_member's_sign": {"agree": 3, "disagree": 0}, "on_each_pair's_order": {"agree": 3, "disagree": 0}}, "r²SCAN against r²SCAN+rVV10": {"on_each_member's_sign": {"agree": 3, "disagree": 0}, "on_each_pair's_order": {"agree": 3, "disagree": 0}, "mean_difference": -0.173, "mean_absolute_difference_as_percent_of_the_mean_size": 5.4, "mean_absolute_difference_in_changes_between_members_as_percent_of_their_mean_size": 1.2}, "PBEsol against r²SCAN+rVV10": {"on_each_member's_sign": {"agree": 3, "disagree": 0}, "on_each_pair's_order": {"agree": 3, "disagree": 0}, "mean_difference": 0.127, "mean_absolute_difference_as_percent_of_the_mean_size": 3.9, "mean_absolute_difference_in_changes_between_members_as_percent_of_their_mean_size": 10.6}, "LDA against r²SCAN+rVV10": {"on_each_member's_sign": {"agree": 3, "disagree": 0}, "on_each_pair's_order": {"agree": 3, "disagree": 0}, "mean_difference": 0.103, "mean_absolute_difference_as_percent_of_the_mean_size": 3.2, "mean_absolute_difference_in_changes_between_members_as_percent_of_their_mean_size": 10.6}}}, {"quantity": "the wurtzite phase's thickness coupling kt², in %", "methods_and_checks": ["DFT, for one domain at 0 K, from structures that the learned potential PET-MAD proposed. Each functional has its own relaxations. This quantity wasn't checked against measurements in GaN."], "members": [{"member": "Mg", "r²SCAN+rVV10": 3.5, "r²SCAN": 3.1, "PBEsol": 3.3, "LDA": 3.6}, {"member": "Ca", "r²SCAN+rVV10": 4.0, "r²SCAN": 3.5, "PBEsol": 3.8, "LDA": 4.2}, {"member": "Zn", "r²SCAN+rVV10": 2.8, "r²SCAN": 2.4, "PBEsol": 2.6, "LDA": 2.9}], "agreement": {"margin": 0.15, "all methods": {"on_each_member's_sign": {"agree": 3, "disagree": 0}, "on_each_pair's_order": {"agree": 3, "disagree": 0}}, "r²SCAN against r²SCAN+rVV10": {"on_each_member's_sign": {"agree": 3, "disagree": 0}, "on_each_pair's_order": {"agree": 3, "disagree": 0}, "mean_difference": -0.433, "mean_absolute_difference_as_percent_of_the_mean_size": 12.6, "mean_absolute_difference_in_changes_between_members_as_percent_of_their_mean_size": 8.3}, "PBEsol against r²SCAN+rVV10": {"on_each_member's_sign": {"agree": 3, "disagree": 0}, "on_each_pair's_order": {"agree": 3, "disagree": 0}, "mean_difference": -0.2, "mean_absolute_difference_as_percent_of_the_mean_size": 5.8, "mean_absolute_difference_in_changes_between_members_as_percent_of_their_mean_size": 0.0}, "LDA against r²SCAN+rVV10": {"on_each_member's_sign": {"agree": 3, "disagree": 0}, "on_each_pair's_order": {"agree": 3, "disagree": 0}, "mean_difference": 0.133, "mean_absolute_difference_as_percent_of_the_mean_size": 3.9, "mean_absolute_difference_in_changes_between_members_as_percent_of_their_mean_size": 8.3}}}, {"quantity": "the wurtzite phase's C33, in GPa", "methods_and_checks": ["DFT, for one domain at 0 K, from structures that the learned potential PET-MAD proposed. Each functional has its own relaxations. Against measurements, the stiffness of stress-free cells in r²SCAN+rVV10 had errors of −2 to +5% (5 values) in GaN."], "members": [{"member": "Mg", "r²SCAN+rVV10": 340.0, "r²SCAN": 336.0, "PBEsol": 320.0, "LDA": 342.0}, {"member": "Ca", "r²SCAN+rVV10": 307.0, "r²SCAN": 304.0, "PBEsol": 289.0, "LDA": 309.0}, {"member": "Zn", "r²SCAN+rVV10": 354.0, "r²SCAN": 350.0, "PBEsol": 335.0, "LDA": 359.0}], "agreement": {"margin": 1.5, "all methods": {"on_each_member's_sign": {"agree": 3, "disagree": 0}, "on_each_pair's_order": {"agree": 3, "disagree": 0}}, "r²SCAN against r²SCAN+rVV10": {"on_each_member's_sign": {"agree": 3, "disagree": 0}, "on_each_pair's_order": {"agree": 3, "disagree": 0}, "mean_difference": -3.67, "mean_absolute_difference_as_percent_of_the_mean_size": 1.1, "mean_absolute_difference_in_changes_between_members_as_percent_of_their_mean_size": 2.1}, "PBEsol against r²SCAN+rVV10": {"on_each_member's_sign": {"agree": 3, "disagree": 0}, "on_each_pair's_order": {"agree": 3, "disagree": 0}, "mean_difference": -19.0, "mean_absolute_difference_as_percent_of_the_mean_size": 5.7, "mean_absolute_difference_in_changes_between_members_as_percent_of_their_mean_size": 4.3}, "LDA against r²SCAN+rVV10": {"on_each_member's_sign": {"agree": 3, "disagree": 0}, "on_each_pair's_order": {"agree": 3, "disagree": 0}, "mean_difference": 3.0, "mean_absolute_difference_as_percent_of_the_mean_size": 0.9, "mean_absolute_difference_in_changes_between_members_as_percent_of_their_mean_size": 6.4}}}]}